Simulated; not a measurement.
{"property": "core-level binding energies and their shifts (XPS)", "surface": "bare Rh(111)", "species": "WCl6 (tungsten hexachloride), adsorbed whole. Its W is bonded to 1 Rh of the surface; 2 of its Cl are each bonded to 2 Rh of the surface; 2 of its Cl are each bonded to 1 Rh of the surface.", "structure_from": "r²SCAN+rVV10 in our DFT code relaxed it, after a search with a learned potential. It's the lowest structure found in which the adsorbate stays whole, but the search also met a lower product of a reaction. In that functional it lies at -3.49 eV from the clean slab and the free adsorbate.", "series": ["Core levels after adsorption of compounds of W on bare Rh(111), changing the ligands", "Core levels after adsorption of WCl6 on the close-packed faces of bare metals, changing the metal"], "slab": "The slab was cut from the bulk crystal, with 4 atomic layers. The lowest 2 are held at the bulk's places. Here its cell has 64 Rh, W and 6 Cl in all, on 0.99 nm², which makes 1.01 of the added species per nm².", "definition": "A binding energy is the energy that takes one electron out of that atom's core shell, with the other electrons relaxed and the nuclei held, as in the main line of an X-ray photoelectron spectrum (XPS). It counts from the Fermi level. For a shift from a gas, the clean face's work function is added. A shift is this line less the other, so that a positive one is a higher binding energy. Its initial-state part is the change in the depth of the shell's Kohn–Sham level without a hole, and its final-state part is the rest, which is negative where the hole is better screened. Satellites, multiplets and vibrations are left out.", "method": "Plane-wave PAW DFT in VASP 6.6.1, in r²SCAN, RPBE and PBEsol, all on that one structure, with a cutoff of 450 eV, real-space projectors, Gaussian smearing of 0.15 eV, a Γ-centred 3×3 mesh, and the Coulomb kernel cut off across the vacuum. The PAW files are Rh, W_sv_GW and Cl_GW. Each energy is the difference of two self-consistent total energies, with and without the hole (ΔSCF). The hole is spherical and has no spin, and the rest of the core is frozen. The runs have no spin. The electron goes to the Fermi level. Our own classical correction, for a charge and its mirror image with the calculated dipole, takes out the repulsion of the hole's periodic images. Charges are Bader's, from critic2, and count the hole's own. They're only a rough guide to a shift, since a hole makes its atom's basin swell, and the border between two atoms of one element moves easily. So a species' gain of Bader electrons overstates what the hole draws from the slab, most of all where its atom is bonded to the surface. A bond here is a distance within about 0.4 Å of the sum of two covalent radii.", "scale": "The calculation gives only differences, so each functional is made to match one measured line of each element, which no shift depends on: W 4f7/2 at 31.4 eV from the Fermi level in tungsten (as given by the X-Ray Data Booklet); Cl 2p3/2 at 207.39 eV in HCl gas (as given by Beach, 1985); Rh 3d5/2 at 307.2 eV from the Fermi level in rhodium (as given by the X-Ray Data Booklet).", "known_errors": "Our lab check was on faces of metals, clean and with atoms or small molecules. r²SCAN missed 19 measured shifts of the substrate's own top atoms by 0.07 eV on average, or 20% of their mean size (RPBE by 0.06 eV and PBEsol by 0.06 eV), and by 0.1 at most, and had the right sign in 15 of the 15 of 0.2 eV or more. It missed 34 binding energies by 0.20 eV on average, or 0.05% (RPBE by 0.26 eV and PBEsol by 0.27 eV), and by 0.7 at most. In a change of those from one species or surface to another it missed by 0.29 eV, or 23% of the changes' mean size. That met our own marks. It had no case like this one, with such a species on this sort of substrate, so these values' errors may be larger. A transition metal's own line in a compound is less sure: r²SCAN missed 6 measured shifts of Ti, Cr, Fe and Co between gases by 0.45 eV on average, or 18% (HSE06 by 0.30 eV). The scale of W is set in a metallic crystal, and carries over to other materials less well. On such scales r²SCAN's binding energies of gases were off from measurements by -0.1 to +0.1 eV for Sn, -1.2 to -0.3 eV for Ti, -1.1 to -0.3 eV for Cr, +0.3 to +0.4 eV for Fe and +0.2 to +0.9 eV for Co (at most 0.3%), and no other element was tested. A distance between such a line and another element's has that error too, and shifts between like compounds should be surer. On the molecules by which we chose the PAW files, r²SCAN's shifts differed on average from those of all-electron PySCF, whose whole core relaxes, by 0.07 eV for W (1%; 4 molecules; 0.03 eV in the final-state part alone) and 0.09 eV for Cl (3%; 7 molecules; 0.03 eV in the final-state part alone). No all-electron calculation has tested the frozen core of Rh. In tests on Al, Cu or Ru, a line moved by 0.02 eV on average and 0.07 at most with the holes twice as far apart, at the same coverage (6 holes, in PBEsol); by 0.01 eV on average and 0.02 at most with a finer k-mesh (6 holes, in PBEsol); by 0.04 eV on average and 0.14 at most with a cutoff of 600 eV and exact projectors (6 holes, in r²SCAN). At the top of a tall species the holes' distance moved one by 0.11 eV. No thicker slab of a metal was tested. No shift of a surface species from a free molecule was checked against measurements, and such a one also has the error of the face's vacuum level. The lines are for this coverage, and include the field of the species in the other cells. In three PBEsol tests outside metals, a quarter of the coverage moved a line by 0.14 to 0.37 eV, or 14 to 27% of the species' change to the vacuum level. A line also depends on its structure: bonds 0.02 Å shorter moved one molecule's Hf 4f by 0.22 eV.", "substrate": {"about": "Its own lines are of a hole in a supercell of 64 atoms of the bulk crystal, at the slab's calculated lattice. The scales' crystals have lattices of their own, so even a pure metal's line can differ a little from the one that sets its scale.", "binding_energy_eV": {"Rh 3d5/2": {"r²SCAN": 307.22, "RPBE": 307.22, "PBEsol": 307.22}}, "clean_face's_work_function_eV": {"r²SCAN": 5.14, "RPBE": 4.97, "PBEsol": 5.29}, "work_function_with_the_species_in_r²SCAN_eV": 5.78}, "lines": [{"line": "W 4f7/2", "atom": "W1", "which_is": "W in WCl6, bonded to 6 Cl, and to Rh of the surface", "atoms_like_it_with_itself": 1, "bond_lengths_ang": {"Cl": [2.34, 2.34, 2.41, 2.41, 2.52, 2.57], "surface Rh": [2.55]}, "height_over_the_clean_face's_outermost_heavy_atom_ang": 2.8, "binding_energy_eV": {"r²SCAN": 32.47, "RPBE": 32.44, "PBEsol": 32.43}, "shifts": [{"from": "free WCl6's W bonded to 6 Cl", "eV": {"r²SCAN": -5.57, "RPBE": -5.24, "PBEsol": -4.91}, "initial-state_part_in_r²SCAN_eV": -2.31, "final-state_part_in_r²SCAN_eV": -3.26}], "in_r²SCAN": {"bader_charge_without_and_with_the_hole_e": [1.93, 1.48], "species'_gain_of_bader_electrons_with_the_hole": 1.18, "correction_for_the_hole's_images_already_included_eV": 0.0}}, {"line": "Cl 2p3/2", "atom": "Cl2", "which_is": "Cl in WCl6, bonded to W, and to 2 Rh of the surface", "atoms_like_it_with_itself": 2, "bond_lengths_ang": {"W": [2.57], "surface Rh": [2.35, 2.41]}, "height_over_the_clean_face's_outermost_heavy_atom_ang": 2.0, "binding_energy_eV": {"r²SCAN": 199.01, "RPBE": 199.11, "PBEsol": 199.16}, "shifts": [{"from": "free WCl6's Cl bonded to W", "eV": {"r²SCAN": -1.54, "RPBE": -1.5, "PBEsol": -1.23}, "initial-state_part_in_r²SCAN_eV": 0.99, "final-state_part_in_r²SCAN_eV": -2.53}], "in_r²SCAN": {"bader_charge_without_and_with_the_hole_e": [-0.42, -0.04], "species'_gain_of_bader_electrons_with_the_hole": 0.75, "correction_for_the_hole's_images_already_included_eV": 0.0}}, {"line": "Cl 2p3/2", "atom": "Cl3", "which_is": "Cl in WCl6, bonded to W, and to Rh of the surface", "atoms_like_it_with_itself": 2, "bond_lengths_ang": {"W": [2.41], "surface Rh": [2.39]}, "height_over_the_clean_face's_outermost_heavy_atom_ang": 2.5, "binding_energy_eV": {"r²SCAN": 198.49, "RPBE": 198.58, "PBEsol": 198.61}, "shifts": [{"from": "free WCl6's Cl bonded to W", "eV": {"r²SCAN": -2.06, "RPBE": -2.03, "PBEsol": -1.79}, "initial-state_part_in_r²SCAN_eV": 0.22, "final-state_part_in_r²SCAN_eV": -2.28}], "in_r²SCAN": {"bader_charge_without_and_with_the_hole_e": [-0.47, -0.01], "species'_gain_of_bader_electrons_with_the_hole": 0.75, "correction_for_the_hole's_images_already_included_eV": 0.0}}, {"line": "Cl 2p3/2", "atom": "Cl4", "which_is": "Cl in WCl6, bonded to W", "atoms_like_it_with_itself": 2, "bond_lengths_ang": {"W": [2.34]}, "height_over_the_clean_face's_outermost_heavy_atom_ang": 4.6, "doubt": "The hole draws much of an electron from the slab, although it lies over 4 Å above the surface. That state may be weak in a spectrum, whose main line would then lie higher.", "binding_energy_eV": {"r²SCAN": 197.39, "RPBE": 197.56, "PBEsol": 197.59}, "shifts": [{"from": "free WCl6's Cl bonded to W", "eV": {"r²SCAN": -3.17, "RPBE": -3.05, "PBEsol": -2.8}, "initial-state_part_in_r²SCAN_eV": -1.13, "final-state_part_in_r²SCAN_eV": -2.04}], "in_r²SCAN": {"bader_charge_without_and_with_the_hole_e": [-0.46, 0.03], "species'_gain_of_bader_electrons_with_the_hole": 0.91, "range_of_the_like_atoms'_initial-state_shifts_from_this_one_eV": [0.0, 0.05], "correction_for_the_hole's_images_already_included_eV": -0.06}}, {"line": "Rh 3d5/2", "atom": "Rh5", "which_is": "surface Rh bonded to 9 Rh, and to Cl of the species", "atoms_like_it_with_itself": 6, "bond_lengths_ang": {"Rh": "2.62 to 2.74", "species Cl": [2.36]}, "height_over_the_clean_face's_outermost_heavy_atom_ang": 0.0, "binding_energy_eV": {"r²SCAN": 306.96, "RPBE": 306.97, "PBEsol": 306.96}, "shifts": [{"from": "the substrate's own line", "eV": {"r²SCAN": -0.26, "RPBE": -0.25, "PBEsol": -0.26}, "initial-state_part_in_r²SCAN_eV": -0.36, "final-state_part_in_r²SCAN_eV": 0.1}], "in_r²SCAN": {"bader_charge_without_and_with_the_hole_e": [0.07, -0.06], "range_of_the_like_atoms'_initial-state_shifts_from_this_one_eV": [-0.05, 0.09], "correction_for_the_hole's_images_already_included_eV": 0.0}}, {"line": "Rh 3d5/2", "atom": "Rh6", "which_is": "surface Rh bonded to 9 Rh, and to W of the species", "atoms_like_it_with_itself": 1, "bond_lengths_ang": {"Rh": "2.69 to 2.84", "species W": [2.55]}, "height_over_the_clean_face's_outermost_heavy_atom_ang": 0.2, "binding_energy_eV": {"r²SCAN": 306.87, "RPBE": 306.88, "PBEsol": 306.86}, "shifts": [{"from": "the substrate's own line", "eV": {"r²SCAN": -0.35, "RPBE": -0.34, "PBEsol": -0.36}, "initial-state_part_in_r²SCAN_eV": -0.63, "final-state_part_in_r²SCAN_eV": 0.28}], "in_r²SCAN": {"bader_charge_without_and_with_the_hole_e": [-0.11, -0.2], "correction_for_the_hole's_images_already_included_eV": 0.0}}], "agreement_of_the_functionals": {"shifts_whose_sign_they_agree_on": 6, "shifts_whose_sign_they_disagree_on": 0, "their_mean_span": "0.27 eV, or 13% of the shifts' mean size"}, "clean_face's_top_atoms'_binding_energies_in_r²SCAN_eV": ["Rh bonded to 9 Rh, 0.0 Å deep: 306.79", "Rh bonded to 12 Rh, 2.2 Å deep: 307.41"], "structure": {"about": "In Å, with z along the outward normal. The atoms with lines are numbered, and the rest of the species and the slab's nearest atoms follow.", "cell_ang": [[10.714, 0.0, 0.0], [-5.357, 9.279, 0.0], [0.0, 0.0, 22.0]], "atoms": ["W1 0.00 0.00 0.00", "Cl2 -2.06 1.29 -0.82", "Cl3 1.17 2.08 -0.32", "Cl4 1.43 -0.35 1.82", "Rh5 1.44 -2.38 -2.78", "Rh6 0.05 -0.02 -2.55", "Cl -1.12 -2.11 -0.33", "Cl 2.05 -1.23 -0.81", "Cl -1.47 0.32 1.79", "Rh -1.27 2.31 -2.78", "Rh -1.28 -2.36 -2.69", "Rh 1.41 2.31 -2.69", "Rh -2.62 -0.03 -2.77", "Rh 2.79 -0.03 -2.76", "Rh 1.40 -3.87 -4.93", "Rh 2.74 -4.66 -2.81", "Rh 0.07 -1.56 -4.92", "Rh 2.74 -1.57 -4.96", "Rh 0.07 -4.68 -2.80", "Rh 4.13 -2.37 -2.81", "Rh 1.40 0.74 -4.92", "Rh -1.25 0.74 -4.95", "Rh 1.36 -6.95 -2.81"]}, "run_times": ["the ground state of a slab in VASP, in PBEsol and then RPBE and then r²SCAN (71 atoms): 2,953 s on 16 vCPUs (AMD EPYC).", "a core hole of a slab in VASP, in PBEsol and then RPBE and then r²SCAN, 6 runs (71 atoms): 2,212 to 4,256 s each on 16 vCPUs (AMD EPYC, Intel Xeon)."]}